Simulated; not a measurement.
{"formula": "MgHg3Se4", "space_group": "P-43m", "property": "refractive index and optical absorption", "method": {"name": "r²SCAN+rVV10 by independent particles, moved to HSE06's gap, without excitons, local fields, phonons or spin–orbit coupling", "program": "dft", "known_error": "In our tests on 54 crystals with direct gaps over 1.2 eV, it missed the refractive index measured below the gap by 3% on average, while Abbe numbers were about a quarter too high, and absorption near the edge was often only half the measured."}, "notes": ["The remaining notes are on the crystal's structure and ground state.", "The ground state's two gaps alone don't show whether spin–orbit coupling has inverted the bands."], "caution": "Some of these results are doubtful; see the notes after them.", "values": {"refractive_index_at_long_wavelengths": 2.9, "electronic_permittivity": 8.44, "refractive_index_at_589_nm": 2.96, "abbe_number": null, "onset_of_direct_absorption_at_1_per_μm_eV": 0.78, "onset_above_band_gap_eV": 0.02, "onset_of_direct_absorption_at_10_per_μm_eV": 2.17, "direct_absorption_at_589_nm_per_μm": 9.6, "efficiency_of_an_ideal_solar_cell_0.5_μm_thick_by_direct_absorption_percent": 24.4}, "structure": {"cell": {"a": 6.089}, "sites": [["Mg", "1a", 0, 0, 0], ["Hg", "3c", 0, 0.5, 0.5], ["Se", "4e", 0.2437, 0.2437, 0.2437]], "relaxed_in": "r²SCAN+rVV10", "starting_structure": "a calculated one, made by putting other elements into a structure from the Materials Project or the Crystallography Open Database and relaxing it with the learned potential PET-OMat"}, "ground_state": {"method": "r²SCAN+rVV10", "program": "dft", "energy_above_hull_meV_per_atom": 37, "magnetic_order": "none"}, "notes_on_the_results": {"notes": ["Every transition is moved up by 0.48 eV, which makes the least direct gap 0.76 eV, as in HSE06. That is also its band gap.", "The transition across r²SCAN+rVV10's least direct gap, at Γ, is allowed: its Kane energy 2|p|²/m is 8.43 eV, as a mean over polarisations. That is summed over the 3 transitions within about 0.03 eV of the lowest.", "Up to 8 eV, the mean ε₂, smoothed, has peaks of 9.3 at 3.1 eV, 7.1 at 5.3 eV and 7.3 at 6.1 eV.", "Light of 589 nm lies above the direct gap, so the index there is the real part of a complex one, which we haven't tested and which can change fast with the wavelength. The index rises by 0.1831 from 656 to 486 nm, for an Abbe number of 10.7, which doesn't count, since the crystal absorbs at or near those wavelengths.", "Sunlight (AM1.5G) offers 56.8 mA/cm² above the band gap of 0.76 eV, of which a film 500 nm thick on a mirror, with no reflection at its front, absorbs 55.0. With only the radiative loss of a perfect absorber with that gap, a film's efficiency would be 24.4%. That is as uncertain as the absorption near the edge.", "The shift exceeds the gap that it corrects, so the strength of the absorption near the edge is uncertain.", "Spin–orbit coupling, which is left out, narrows the least direct gap by 0.12 eV, and may move the onsets by as much.", "The onsets share the error of HSE06's gap. In our tests on 27 semiconductors to which it gave under 1 eV, HSE06 missed the measured gap by 0.2 eV on average.", "The remaining notes are on the crystal's structure and ground state.", "In r²SCAN+rVV10, a gap as narrow as this crystal's is often half the real one, or less."]}, "run_times": {"this_property": ["HSE06 single point with band energies, 2 runs (8 atoms, 5×5×5 k-mesh): 39 s (bands at 3 k-points) and 61 s (bands at 2 k-points) on 16 vCPUs (AMD EPYC).", "r²SCAN+rVV10 single point with independent-particle optics, 2 runs (8 atoms, 128 k-points): 14 s (1 k-point for the optics, 11 empty bands) and 2.0 min (41 empty bands) on 4 vCPUs (AMD EPYC).", "Together these used 36 vCPU-minutes."]}}